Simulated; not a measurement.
{"formula": "Ho2HgO4", "space_group": "C2/m", "property": "electric field gradients and quadrupole couplings", "method": {"name": "r²SCAN", "program": "our DFT code", "known_error": "These runs use's own PAW data, which differ from the ground state's."}, "notes": ["The gradients are for atoms at rest. Vzz is the tensor's principal value of largest size. A coupling is the size of eQVzz/h, for the isotope's tabulated quadrupole moment Q (Stone, IAEA, INDC(NDS)-0833, 2021). A site's number counts its element's sites in the structure's order.", "Spin–orbit coupling is left out, which can move the gradients at and beside Hg. In our tests it moved some heavy elements' by next to nothing, and Bi's in Bi₂Se₃ by over half.", "We haven't compared a gradient at Hg with measurement, so the known error doesn't cover it.", "Any hyperfine field from the 4f moments of Ho is left out.", "The remaining notes are on the crystal's structure and ground state.", "Ho is calculated as trivalent, with its 4f electrons held in the core, so their moment and levels are left out. Its PAW file is pslibrary's, regenerated with an added f projector that was set by agreement with VASP.", "The gap in r²SCAN is usually too narrow, but the 4f levels that are left out, above all Pr's and Tb's, can really lie inside a wide gap, and make the real one narrower still.", "The ground state's values with spin–orbit coupling are our DFT code's without it, plus the changes that VASP finds in r²SCAN, since our DFT code can't add it with our PAW files that hold 4f electrons in the core."], "values": {"sites": {"Ho1": {"Vzz_1e21_V_per_m2": null}, "Ho2": {"Vzz_1e21_V_per_m2": null}, "Hg": {"Vzz_1e21_V_per_m2": -63.9, "asymmetry": 0.17, "Vzz_axis": "towards a neighbouring O", "isotope": "201Hg", "quadrupole_coupling_size_MHz": 598, "highest_NQR_line_MHz": 300}, "O1": {"Vzz_1e21_V_per_m2": 0.82, "asymmetry": 0.49, "isotope": "17O", "quadrupole_coupling_size_MHz": 0.506, "highest_NQR_line_MHz": 0.146}, "O2": {"Vzz_1e21_V_per_m2": 1.2, "asymmetry": 0.28, "isotope": "17O", "quadrupole_coupling_size_MHz": 0.745, "highest_NQR_line_MHz": 0.22}, "O3": {"Vzz_1e21_V_per_m2": 11.8, "asymmetry": 0.16, "isotope": "17O", "quadrupole_coupling_size_MHz": 7.28, "highest_NQR_line_MHz": 2.17}, "O4": {"Vzz_1e21_V_per_m2": 11.7, "asymmetry": 0.03, "isotope": "17O", "quadrupole_coupling_size_MHz": 7.27, "highest_NQR_line_MHz": 2.18}}}, "structure": {"cell": {"a": 13.477, "b": 3.58, "c": 10.008, "beta": 122.64}, "sites": [["Ho", "4i", 0.1188, 0, 0.4617], ["Ho", "4i", 0.3401, 0, 0.1993], ["Hg", "4i", 0.3869, 0, 0.8387], ["O", "4i", 0.0825, 0, 0.6526], ["O", "4i", 0.2669, 0, 0.3872], ["O", "4i", 0.298, 0, 0.946], ["O", "4i", 0.4653, 0, 0.7181]], "relaxed_in": "r²SCAN", "starting_structure": "a measured one from the Crystallography Open Database"}, "ground_state": {"method": "r²SCAN", "program": "our DFT code", "energy_above_hull_meV_per_atom": 0, "magnetic_order_without_4f_moments": "none"}, "notes_on_the_results": {"notes": ["In 10²¹ V/m², Vzz comes out as −1.22 (asymmetry 0.63) at Ho1 and +18.8 (asymmetry 0.27) at Ho2. That isn't given as a value, since the 4f electrons are frozen as a round shell, which leaves out their own gradient."]}, "run_times": {"this_property": ["Our DFT code, r²SCAN single point with electric field gradients (14 atoms, 225 k-points): 48 s on 4 vCPUs (Intel Xeon)."]}}